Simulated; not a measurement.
{"formula": "LaMgCuGe2", "space_group": "I-4m2", "property": "electric field gradients and quadrupole couplings", "method": {"name": "r²SCAN", "program": "dft", "known_error": "In our tests on 74 crystals, 83 quadrupole couplings of various elements lay typically 10% from the measured ones, and within 25% four times in five, though small ones can be far off."}, "notes": ["The gradients are for atoms at rest. Vzz is the tensor's principal value of largest size. A coupling is the size of eQVzz/h, for the isotope's tabulated quadrupole moment Q (Stone, IAEA, INDC(NDS)-0833, 2021)."], "caution": "Some of these results are doubtful; see the notes after them.", "values": {"sites": {"La": {"Vzz_1e21_V_per_m2": 5.49, "asymmetry": 0.0, "isotope": "139La", "quadrupole_coupling_size_MHz": 27.3, "highest_NQR_line_MHz": 5.86}, "Mg": {"Vzz_1e21_V_per_m2": -0.74, "asymmetry": 0.0, "isotope": "25Mg", "quadrupole_coupling_size_MHz": 3.56, "highest_NQR_line_MHz": 1.07}, "Cu": {"Vzz_1e21_V_per_m2": -0.67, "asymmetry": 0.0, "Vzz_axis": "along c", "isotope": "63Cu", "quadrupole_coupling_size_MHz": 3.58, "highest_NQR_line_MHz": 1.79}, "Ge": {"Vzz_1e21_V_per_m2": 10.9, "asymmetry": 0.69, "isotope": "73Ge", "quadrupole_coupling_size_MHz": 51.6, "highest_NQR_line_MHz": 8.26}}}, "structure": {"cell": {"a": 4.282, "c": 10.928}, "sites": [["La", "2a", 0, 0, 0], ["Mg", "2c", 0, 0.5, 0.25], ["Cu", "2d", 0, 0.5, 0.75], ["Ge", "4e", 0, 0, 0.3847]], "relaxed_in": "r²SCAN", "starting_structure": "a calculated one from the Open Quantum Materials Database"}, "ground_state": {"method": "r²SCAN", "program": "dft", "energy_above_hull_meV_per_atom": 54, "magnetic_order": "none"}, "notes_on_the_results": {"notes": ["By Löwdin's projections, Cu's d orbitals hold 9.74 electrons, and dxy + dx²−y² − (dxz + dyz)/2 − dz² is +0.02, with z along the axis of Vzz. These counts move charge from anions to cations, so they compare only between sites with like neighbours, and to about 0.03 electron. A positive imbalance makes Vzz more positive, but uneven p orbitals, which aren't counted, often outweigh it.", "At La, Mg and Ge, a coarser mesh of k-points may change the gradient by up to a quarter, or by 0.04 × 10²¹ V/m² where it is small."]}, "run_times": {"this_property": ["r²SCAN single point with electric field gradients, 2 runs (5 atoms): 19 s (1,944 k-points) and 51 s (4,000 k-points) on 4 vCPUs (AMD EPYC).", "r²SCAN single point (5 atoms, 864 k-points): 17 s on 4 vCPUs (AMD EPYC).", "Together these used 5.8 vCPU-minutes."]}}